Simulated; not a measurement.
{"series": "on hydroxylated wurtzite ZnO(0001), with 5.6 bridging OH per nm²: InL₃ binds at O–H and loses L as HL", "what_changes": "the ligand L", "about": "These values are gathered from the members' own records, and the series may have further members that aren't given here. A pair of members is compared in the methods that have both. The methods disagree on it if two put it in opposite orders, each by more than any stated margin, and it's otherwise too close to tell if one is within that margin. Signs are counted likewise. A percentage is null where the mean size is within the margin. Agreement between methods doesn't show that they're right.", "quantities": [{"quantity": "the barrier from the lowest earlier minimum on the surface to the saddle, in eV", "methods_and_checks": ["Plane-wave PAW DFT on slabs in the DFT code, with no zero-point terms. A learned potential proposed the structures, r²SCAN+rVV10 converged them, and any other method is a single point on those. This sort of step missed our check against measurements. Against 4 measured apparent activation energies, of silanes with silica's OH and of water with Al–CH₃, with zero-point terms added, r²SCAN+rVV10 was off by 0.27 eV on average (31% of their mean size), and too low in 2. On the same structures the error was 0.26 eV (30%) in HSE06-D3(BJ), 0.28 eV (33%) in rev-vdW-DF2, 0.48 eV (56%) in RPBE. Of 5 differences over 0.3 eV between those cases, r²SCAN+rVV10 had the right sign in 3, and was off by 0.45 eV (55%) on average. One reference was measured in supercritical CO₂, and one is our slope through two measured rates. No barrier of a metal precursor, or on a nitride, was checked. As a rough test of energies, one molecule's ligand exchanges in r²SCAN+rVV10 released this share of a whole cycle's measured heat, which includes the film's condensation: 72% for Al₂O₃. RPBE has no dispersion term, so can put a state that dispersion binds, as it does a large adsorbed molecule, far too high. The methods' agreement is therefore also counted without it."], "members": [{"member": "Et", "note": "Its own record lists a doubt. Its barrier is out of a deeper well, in which a ligand has passed to the surface.", "r²SCAN+rVV10": 0.76, "HSE06-D3(BJ)": 0.9, "rev-vdW-DF2": 0.8, "RPBE": 1.01, "ωB97M-V": 0.92}, {"member": "NMe₂ (monomer)", "note": "Its own record lists a doubt. ", "HSE06-D3(BJ)": 0.28, "rev-vdW-DF2": 0.25, "RPBE": 0.1}, {"member": "acac", "note": "Its own record lists a doubt. Its path starts with a bond already parted, so its barrier may be only a later part's.", "r²SCAN+rVV10": 1.0, "HSE06-D3(BJ)": 1.09, "ωB97M-V": 1.02}]}, {"quantity": "the largest rise on the whole way from the reactants to the products, any desorption included, in eV", "methods_and_checks": ["Plane-wave PAW DFT on slabs in the DFT code, with no zero-point terms. A learned potential proposed the structures, r²SCAN+rVV10 converged them, and any other method is a single point on those. This sort of step missed our check against measurements. Against 4 measured apparent activation energies, of silanes with silica's OH and of water with Al–CH₃, with zero-point terms added, r²SCAN+rVV10 was off by 0.27 eV on average (31% of their mean size), and too low in 2. On the same structures the error was 0.26 eV (30%) in HSE06-D3(BJ), 0.28 eV (33%) in rev-vdW-DF2, 0.48 eV (56%) in RPBE. Of 5 differences over 0.3 eV between those cases, r²SCAN+rVV10 had the right sign in 3, and was off by 0.45 eV (55%) on average. One reference was measured in supercritical CO₂, and one is our slope through two measured rates. No barrier of a metal precursor, or on a nitride, was checked. As a rough test of energies, one molecule's ligand exchanges in r²SCAN+rVV10 released this share of a whole cycle's measured heat, which includes the film's condensation: 72% for Al₂O₃. RPBE has no dispersion term, so can put a state that dispersion binds, as it does a large adsorbed molecule, far too high. The methods' agreement is therefore also counted without it."], "members": [{"member": "Et", "note": "Its own record lists a doubt. Its barrier is out of a deeper well, in which a ligand has passed to the surface.", "r²SCAN+rVV10": 0.76, "HSE06-D3(BJ)": 0.9, "rev-vdW-DF2": 0.8, "RPBE": 1.01, "ωB97M-V": 0.92}, {"member": "NMe₂ (monomer)", "note": "Its own record lists a doubt. ", "HSE06-D3(BJ)": 0.73, "rev-vdW-DF2": 0.6, "RPBE": 0.1}, {"member": "acac", "note": "Its own record lists a doubt. Its path starts with a bond already parted, so its barrier may be only a later part's.", "r²SCAN+rVV10": 2.11, "HSE06-D3(BJ)": 2.04, "rev-vdW-DF2": 1.65, "RPBE": 1.7, "ωB97M-V": 2.22}]}, {"quantity": "the saddle's energy from the gas, in eV", "methods_and_checks": ["Plane-wave PAW DFT on slabs in the DFT code, with no zero-point terms. A learned potential proposed the structures, r²SCAN+rVV10 converged them, and any other method is a single point on those. This sort of step missed our check against measurements. Against 4 measured apparent activation energies, of silanes with silica's OH and of water with Al–CH₃, with zero-point terms added, r²SCAN+rVV10 was off by 0.27 eV on average (31% of their mean size), and too low in 2. On the same structures the error was 0.26 eV (30%) in HSE06-D3(BJ), 0.28 eV (33%) in rev-vdW-DF2, 0.48 eV (56%) in RPBE. Of 5 differences over 0.3 eV between those cases, r²SCAN+rVV10 had the right sign in 3, and was off by 0.45 eV (55%) on average. One reference was measured in supercritical CO₂, and one is our slope through two measured rates. No barrier of a metal precursor, or on a nitride, was checked. As a rough test of energies, one molecule's ligand exchanges in r²SCAN+rVV10 released this share of a whole cycle's measured heat, which includes the film's condensation: 72% for Al₂O₃. RPBE has no dispersion term, so can put a state that dispersion binds, as it does a large adsorbed molecule, far too high. The methods' agreement is therefore also counted without it."], "members": [{"member": "Et", "note": "Its own record lists a doubt. Its barrier is out of a deeper well, in which a ligand has passed to the surface.", "r²SCAN+rVV10": -1.31, "HSE06-D3(BJ)": -1.33, "rev-vdW-DF2": -0.96, "RPBE": 0.69, "ωB97M-V": -1.13}, {"member": "NMe₂ (monomer)", "note": "Its own record lists a doubt. ", "r²SCAN+rVV10": -2.91, "HSE06-D3(BJ)": -2.93, "rev-vdW-DF2": -2.38, "RPBE": -0.36}, {"member": "acac", "note": "Its own record lists a doubt. Its path starts with a bond already parted, so its barrier may be only a later part's.", "r²SCAN+rVV10": -1.82, "HSE06-D3(BJ)": -1.88, "rev-vdW-DF2": -1.33, "RPBE": 1.7, "ωB97M-V": -1.81}], "agreement": {"margin": 0.03, "all methods but RPBE": {"on_each_member's_sign": {"agree": 3, "disagree": 0}, "on_each_pair's_order": {"agree": 3, "disagree": 0}}, "all methods": {"on_each_member's_sign": {"agree": 1, "disagree": 2}, "on_each_pair's_order": {"agree": 2, "disagree": 1}}, "HSE06-D3(BJ) against r²SCAN+rVV10": {"on_each_member's_sign": {"agree": 3, "disagree": 0}, "on_each_pair's_order": {"agree": 3, "disagree": 0}, "mean_difference": -0.0333, "mean_absolute_difference_as_percent_of_the_mean_size": 1.7, "mean_absolute_difference_in_changes_between_members_as_percent_of_their_mean_size": 2.5}, "rev-vdW-DF2 against r²SCAN+rVV10": {"on_each_member's_sign": {"agree": 3, "disagree": 0}, "on_each_pair's_order": {"agree": 3, "disagree": 0}, "mean_difference": 0.457, "mean_absolute_difference_as_percent_of_the_mean_size": 22.7, "mean_absolute_difference_in_changes_between_members_as_percent_of_their_mean_size": 11.3}, "ωB97M-V against r²SCAN+rVV10": {"on_each_member's_sign": {"agree": 2, "disagree": 0}, "on_each_pair's_order": {"agree": 1, "disagree": 0}, "mean_difference": 0.095, "mean_absolute_difference_as_percent_of_the_mean_size": 6.1, "mean_absolute_difference_in_changes_between_members_as_percent_of_their_mean_size": 33.3}, "RPBE against r²SCAN+rVV10": {"on_each_member's_sign": {"agree": 1, "disagree": 2}, "on_each_pair's_order": {"agree": 2, "disagree": 1}, "mean_difference": 2.69, "mean_absolute_difference_as_percent_of_the_mean_size": 133.6, "mean_absolute_difference_in_changes_between_members_as_percent_of_their_mean_size": 95.0}}}, {"quantity": "the adsorption energy, in eV", "methods_and_checks": ["Plane-wave PAW DFT on slabs in the DFT code, with no zero-point terms. A learned potential proposed the structures, r²SCAN+rVV10 converged them, and any other method is a single point on those. This sort of step missed our check against measurements. Against 4 measured apparent activation energies, of silanes with silica's OH and of water with Al–CH₃, with zero-point terms added, r²SCAN+rVV10 was off by 0.27 eV on average (31% of their mean size), and too low in 2. On the same structures the error was 0.26 eV (30%) in HSE06-D3(BJ), 0.28 eV (33%) in rev-vdW-DF2, 0.48 eV (56%) in RPBE. Of 5 differences over 0.3 eV between those cases, r²SCAN+rVV10 had the right sign in 3, and was off by 0.45 eV (55%) on average. One reference was measured in supercritical CO₂, and one is our slope through two measured rates. No barrier of a metal precursor, or on a nitride, was checked. As a rough test of energies, one molecule's ligand exchanges in r²SCAN+rVV10 released this share of a whole cycle's measured heat, which includes the film's condensation: 72% for Al₂O₃. RPBE has no dispersion term, so can put a state that dispersion binds, as it does a large adsorbed molecule, far too high. The methods' agreement is therefore also counted without it."], "members": [{"member": "Et", "note": "Its own record lists a doubt. Its barrier is out of a deeper well, in which a ligand has passed to the surface.", "r²SCAN+rVV10": -1.91, "HSE06-D3(BJ)": -1.99, "rev-vdW-DF2": -1.5, "RPBE": -0.05, "ωB97M-V": -1.84}, {"member": "NMe₂ (monomer)", "note": "Its own record lists a doubt. ", "HSE06-D3(BJ)": -3.21, "rev-vdW-DF2": -2.63, "RPBE": -0.46}, {"member": "acac", "note": "Its own record lists a doubt. Its path starts with a bond already parted, so its barrier may be only a later part's.", "r²SCAN+rVV10": -2.82, "HSE06-D3(BJ)": -2.96, "rev-vdW-DF2": -2.19, "ωB97M-V": -2.83}]}, {"quantity": "the reaction energy, in eV", "methods_and_checks": ["Plane-wave PAW DFT on slabs in the DFT code, with no zero-point terms. A learned potential proposed the structures, r²SCAN+rVV10 converged them, and any other method is a single point on those. This sort of step missed our check against measurements. Against 4 measured apparent activation energies, of silanes with silica's OH and of water with Al–CH₃, with zero-point terms added, r²SCAN+rVV10 was off by 0.27 eV on average (31% of their mean size), and too low in 2. On the same structures the error was 0.26 eV (30%) in HSE06-D3(BJ), 0.28 eV (33%) in rev-vdW-DF2, 0.48 eV (56%) in RPBE. Of 5 differences over 0.3 eV between those cases, r²SCAN+rVV10 had the right sign in 3, and was off by 0.45 eV (55%) on average. One reference was measured in supercritical CO₂, and one is our slope through two measured rates. No barrier of a metal precursor, or on a nitride, was checked. As a rough test of energies, one molecule's ligand exchanges in r²SCAN+rVV10 released this share of a whole cycle's measured heat, which includes the film's condensation: 72% for Al₂O₃. RPBE has no dispersion term, so can put a state that dispersion binds, as it does a large adsorbed molecule, far too high. The methods' agreement is therefore also counted without it."], "members": [{"member": "Et", "note": "Its own record lists a doubt. Its barrier is out of a deeper well, in which a ligand has passed to the surface.", "r²SCAN+rVV10": -2.45, "HSE06-D3(BJ)": -2.42, "rev-vdW-DF2": -2.16, "RPBE": -1.2, "ωB97M-V": -2.33}, {"member": "NMe₂ (monomer)", "note": "Its own record lists a doubt. ", "r²SCAN+rVV10": -2.44, "HSE06-D3(BJ)": -2.56, "rev-vdW-DF2": -2.18, "RPBE": -1.37}, {"member": "acac", "note": "Its own record lists a doubt. Its path starts with a bond already parted, so its barrier may be only a later part's.", "r²SCAN+rVV10": -0.86, "HSE06-D3(BJ)": -1.07, "rev-vdW-DF2": -0.73, "RPBE": 0.47, "ωB97M-V": -0.83}], "agreement": {"margin": 0.03, "all methods but RPBE": {"on_each_member's_sign": {"agree": 3, "disagree": 0}, "on_each_pair's_order": {"agree": 2, "disagree": 0, "too_close_to_tell": 1}}, "all methods": {"on_each_member's_sign": {"agree": 2, "disagree": 1}, "on_each_pair's_order": {"agree": 2, "disagree": 0, "too_close_to_tell": 1}}, "HSE06-D3(BJ) against r²SCAN+rVV10": {"on_each_member's_sign": {"agree": 3, "disagree": 0}, "on_each_pair's_order": {"agree": 2, "disagree": 0, "too_close_to_tell": 1}, "mean_difference": -0.1, "mean_absolute_difference_as_percent_of_the_mean_size": 6.3, "mean_absolute_difference_in_changes_between_members_as_percent_of_their_mean_size": 15.1}, "rev-vdW-DF2 against r²SCAN+rVV10": {"on_each_member's_sign": {"agree": 3, "disagree": 0}, "on_each_pair's_order": {"agree": 2, "disagree": 0, "too_close_to_tell": 1}, "mean_difference": 0.227, "mean_absolute_difference_as_percent_of_the_mean_size": 11.8, "mean_absolute_difference_in_changes_between_members_as_percent_of_their_mean_size": 10.1}, "ωB97M-V against r²SCAN+rVV10": {"on_each_member's_sign": {"agree": 2, "disagree": 0}, "on_each_pair's_order": {"agree": 1, "disagree": 0}, "mean_difference": 0.075, "mean_absolute_difference_as_percent_of_the_mean_size": 4.5, "mean_absolute_difference_in_changes_between_members_as_percent_of_their_mean_size": 5.7}, "RPBE against r²SCAN+rVV10": {"on_each_member's_sign": {"agree": 2, "disagree": 1}, "on_each_pair's_order": {"agree": 2, "disagree": 0, "too_close_to_tell": 1}, "mean_difference": 1.22, "mean_absolute_difference_as_percent_of_the_mean_size": 63.5, "mean_absolute_difference_in_changes_between_members_as_percent_of_their_mean_size": 16.4}}}]}